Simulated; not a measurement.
{"formula": "C21H21ClO3Sn", "space_group": "R3", "property": "electric field gradients and quadrupole couplings", "method": {"name": "r²SCAN+rVV10", "program": "dft", "known_error": "In our tests on 74 crystals, 83 quadrupole couplings of various elements lay typically 10% from the measured ones, and within 25% four times in five, though small ones can be far off."}, "notes": ["The gradients are for atoms at rest. Vzz is the tensor's principal value of largest size. A coupling is the size of eQVzz/h, for the isotope's tabulated quadrupole moment Q (Stone, IAEA, INDC(NDS)-0833, 2021). A site's number counts its element's sites in the structure's order.", "Spin–orbit coupling is left out, which can move the gradients at and beside Sn. In our tests it moved some heavy elements' by next to nothing, and Bi's in Bi₂Se₃ by over half.", "Our tests had no ²H. Where water or a CH₃, NH₃ or NH₄ group turns, a measured coupling is an average, and can be far smaller.", "The remaining notes are on the crystal's structure and ground state.", "In a crystal of molecules, the gap in r²SCAN+rVV10 was typically 35 to 45% narrower than by G₀W₀ in our tests."], "values": {"sites": {"Sn": {"Vzz_1e21_V_per_m2": 34.7, "asymmetry": 0.0}, "H1": {"Vzz_1e21_V_per_m2": 2.69, "asymmetry": 0.09, "isotope": "2H", "quadrupole_coupling_size_MHz": 0.186, "highest_NQR_line_MHz": 0.144}, "H2": {"Vzz_1e21_V_per_m2": 2.66, "asymmetry": 0.09, "isotope": "2H", "quadrupole_coupling_size_MHz": 0.184, "highest_NQR_line_MHz": 0.142}, "H3": {"Vzz_1e21_V_per_m2": 2.84, "asymmetry": 0.08, "isotope": "2H", "quadrupole_coupling_size_MHz": 0.196, "highest_NQR_line_MHz": 0.151}, "H4": {"Vzz_1e21_V_per_m2": 2.74, "asymmetry": 0.09, "isotope": "2H", "quadrupole_coupling_size_MHz": 0.189, "highest_NQR_line_MHz": 0.146}, "H5": {"Vzz_1e21_V_per_m2": 2.86, "asymmetry": 0.06, "isotope": "2H", "quadrupole_coupling_size_MHz": 0.198, "highest_NQR_line_MHz": 0.151}, "H6": {"Vzz_1e21_V_per_m2": 2.85, "asymmetry": 0.05, "isotope": "2H", "quadrupole_coupling_size_MHz": 0.197, "highest_NQR_line_MHz": 0.15}, "H7": {"Vzz_1e21_V_per_m2": 2.81, "asymmetry": 0.1, "isotope": "2H", "quadrupole_coupling_size_MHz": 0.194, "highest_NQR_line_MHz": 0.15}, "C1": {"Vzz_1e21_V_per_m2": 2.46, "asymmetry": 0.27}, "C2": {"Vzz_1e21_V_per_m2": 4.48, "asymmetry": 0.12}, "C3": {"Vzz_1e21_V_per_m2": 3.14, "asymmetry": 0.1}, "C4": {"Vzz_1e21_V_per_m2": 2.61, "asymmetry": 0.37}, "C5": {"Vzz_1e21_V_per_m2": 2.67, "asymmetry": 0.07}, "C6": {"Vzz_1e21_V_per_m2": -3.6, "asymmetry": 0.08}, "C7": {"Vzz_1e21_V_per_m2": 2.04, "asymmetry": 0.29}, "O": {"Vzz_1e21_V_per_m2": 17.3, "asymmetry": 0.7, "isotope": "17O", "quadrupole_coupling_size_MHz": 10.7, "highest_NQR_line_MHz": 2.97}, "Cl": {"Vzz_1e21_V_per_m2": 18.0, "asymmetry": 0.0, "Vzz_axis": "along c (towards a neighbouring Sn)", "isotope": "35Cl", "quadrupole_coupling_size_MHz": 35.6, "highest_NQR_line_MHz": 17.8}}}, "structure": {"cell": {"a": 15.83, "c": 6.53}, "sites": [["Sn", "3a", 0, 0, -0.0041], ["H", "9b", -0.0014, 0.636, 0.0837], ["H", "9b", 0.0098, 0.546, 0.9409], ["H", "9b", 0.0284, 0.1442, 0.3513], ["H", "9b", 0.0061, 0.7884, 0.3293], ["H", "9b", 0.0863, 0.4958, 0.5621], ["H", "9b", 0.0827, 0.3786, 0.1134], ["H", "9b", 0.178, 0.7163, 0.482], ["C", "9b", 0.0103, 0.4667, 0.522], ["C", "9b", 0.0452, 0.6045, 0.0538], ["C", "9b", 0.1271, 0.3969, 0.9759], ["C", "9b", 0.1496, 0.0596, 0.0772], ["C", "9b", 0.1723, 0.026, 0.2543], ["C", "9b", 0.1663, 0.8204, 0.6775], ["C", "9b", 0.203, 0.7598, 0.6206], ["O", "9b", 0.065, 0.5695, 0.2379], ["Cl", "3a", 0, 0, 0.6331]], "relaxed_in": "r²SCAN+rVV10", "starting_structure": "a measured one from the Crystallography Open Database"}, "ground_state": {"method": "r²SCAN+rVV10", "program": "dft", "energy_above_hull_meV_per_atom": 231, "magnetic_order": "none"}, "notes_on_the_results": {"notes": ["By Löwdin's projections, Cl's p orbital along the axis of Vzz holds 1.61 electrons, and the two across it 1.94 each on average. These counts move charge from anions to cations, so they compare only between sites with like neighbours, and to about 0.03 electron. In our tests such counts followed large changes of a gradient, but not always those of about 10%.", "The remaining notes are on the crystal's structure and ground state.", "Its volume ends 6% smaller than in the measured structure from which it began. The calculation leaves out thermal and zero-point expansion."]}, "run_times": {"this_property": ["r²SCAN+rVV10 single point with electric field gradients (47 atoms, 112 k-points): 24 s on 16 vCPUs (AMD EPYC).", "r²SCAN+rVV10 single point (47 atoms, 112 k-points): 28 s on 16 vCPUs (AMD EPYC).", "Together these used 14 vCPU-minutes."]}}